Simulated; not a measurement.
{"formula": "C7H8N4S", "space_group": "P2_1", "property": "spin–orbit splittings at the band edges", "method": {"name": "r²SCAN with spin–orbit coupling", "program": "dft", "known_error": "In our tests on 11 semiconductors with no atom heavier than tellurium, r²SCAN's split-off energies were typically 5% under the measured ones (in Carrier and Wei, arXiv:cond-mat/0403409), while its gaps are usually too narrow, and its spin splittings have had only one test against measurement (Sakano et al., arXiv:1205.3005)."}, "notes": ["The bands, and so the gap, were made self-consistent with spin–orbit coupling, with no atom moved.", "Coordinates of k are in the reciprocal axes of the conventional cell.", "The remaining notes are on the crystal's structure and ground state.", "In a crystal of molecules, the gap in r²SCAN+rVV10 was typically 35 to 45% narrower than by G₀W₀ in our tests."], "values": {"r²SCAN_gap_without_the_coupling_eV": 2.73, "r²SCAN_gap_with_the_coupling_eV": 2.73, "valence_top_at": "zone-boundary point k = (0.5, 0, −0.5)", "conduction_bottom_at": "near k = (0.1, 0.46, −0.13)", "valence_spin_splitting_meV": 0, "valence_spin_splitting_coefficient_α_eV_Å": "under 0.05", "conduction_spin_splitting_meV": 1}, "structure": {"cell": {"a": 4.23, "b": 5.436, "c": 17.138, "beta": 90.97}, "sites": [["C", "2a", 0.036, 0, 0.3537], ["C", "2a", 0.2195, 0.3672, 0.9477], ["C", "2a", 0.2678, 0.3618, 0.7427], ["C", "2a", 0.2757, 0.135, 0.621], ["C", "2a", 0.3597, 0.509, 0.8802], ["C", "2a", 0.3817, 0.1619, 0.6991], ["C", "2a", 0.4112, 0.5369, 0.249], ["H", "2a", 0.027, 0.8161, 0.4565], ["H", "2a", -0.0083, 0.2899, 0.9297], ["H", "2a", 0.207, 0.1249, 0.3804], ["H", "2a", 0.1876, 0.4864, 0.9981], ["H", "2a", 0.2039, 0.6562, 0.8596], ["H", "2a", 0.2706, 0.3733, 0.2581], ["H", "2a", 0.3751, 0.2158, 0.9647], ["H", "2a", 0.413, 0.0922, 0.1039], ["N", "2a", 0.057, 0.533, 0.7186], ["N", "2a", 0.0636, 0.3155, 0.5994], ["N", "2a", 0.4068, 0.3485, 0.8137], ["N", "2a", 0.398, 0.6498, 0.1805], ["S", "2a", 0.3878, 0.9169, 0.5581]], "relaxed_in": "r²SCAN+rVV10", "starting_structure": "a measured one from the Crystallography Open Database"}, "ground_state": {"method": "r²SCAN+rVV10", "program": "dft", "energy_above_hull_meV_per_atom": 191, "magnetic_order": "none"}, "notes_on_the_results": {"notes": ["Without the coupling, the valence edge at the zone-boundary point k = (0.5, 0, −0.5) has three levels within 234 meV. With it, the second pair of levels there lies 221 meV lower than the first, and the third 242 meV lower. The closest fit to one threefold level has a split-off energy of 28 meV. That doesn't count as a value, since unrelated levels can fit so small an energy by chance.", "Without the coupling, the conduction edge isn't a threefold level that lies clear of the other bands, so it gets no split-off energy.", "Spins at the valence edge: the band's two branches lie within 1 meV of each other. Near the zone-boundary point k = (0.5, 0, −0.5) they have no splitting that is linear in k, or one with a coefficient under 0.05 eV Å. The fit gives about 0.035, which is too small to be resolved here.", "Spins at the conduction edge: the band's two branches lie within 1 meV of each other. The edge lies 0.168 Å⁻¹ from the zone-boundary point k = (0, 0.5, 0), where time reversal makes them meet, and 5.4 meV lower than the band there. That is more than the splitting, so the edge has been moved by something else, and no linear coefficient describes it.", "The remaining notes are on the crystal's structure and ground state.", "Its volume ends 6% smaller than in the measured structure from which it began. The calculation leaves out thermal and zero-point expansion."]}, "run_times": {"this_property": ["r²SCAN single point (40 atoms, 24 k-points): 14 s on 4 vCPUs (AMD EPYC).", "r²SCAN single point (40 atoms, 112 k-points): 14 s on 16 vCPUs (AMD EPYC).", "r²SCAN single point with band energies, 3 runs (40 atoms, 24 k-points): from 10 s (bands at 40 k-points) to 17 s (bands at 70 k-points) on 16 vCPUs (AMD EPYC), summing to 38 s.", "r²SCAN+SOC single point with band energies (40 atoms, 24 k-points, with a search for the band edges over many further k-points): 2.6 min on 16 vCPUs (AMD EPYC).", "Together these used 57 vCPU-minutes."]}}